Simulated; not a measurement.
{"formula": "Ti5In2Ga", "space_group": "I4/mmm", "property": "Bader charges", "method": {"name": "r²SCAN, with Bader's analysis of the density", "program": "our DFT code", "known_error": "In our tests on over 100 crystals, our DFT code's and VASP's mean charges of an element differed by 0.01 e in the median, and by about 0.3 e at most, in perchlorates, where our DFT code's match a calculation with all the electrons."}, "notes": ["Sites are numbered by element in the order of the structure's list, and are given only where an element's atoms differ by 0.05 e or more.", "A Bader charge is not an oxidation state: in a salt it's usually smaller, and in an alloy it also counts how the atoms share the space.", "Our own script averages the atoms' charges, and gives any maximum of the density on a bond between two like atoms of a non-metal or metalloid to those atoms.", "Electrons between the atoms, as in an electride, count as an atom's unless the density has a maximum there.", "The remaining notes are on the crystal's structure and ground state.", "r²SCAN can give a metal moments that are too large, or that the real one lacks, and can choose the wrong order."], "caution": "The crystal's structure or ground state is in some doubt; see the notes after the results.", "structure": {"cell": {"a": 4.092, "c": 17.007}, "sites": [["Ti", "2a", 0, 0, 0], ["Ti", "8g", 0, 0.5, 0.1168], ["In", "4e", 0, 0, 0.2492], ["Ga", "2b", 0, 0, 0.5]], "relaxed_in": "r²SCAN", "starting_structure": "a calculated one from the Alexandria database"}, "values": {"mean_charges_e": {"Ti": 0.66, "In": -0.84, "Ga": -1.6}, "charges_of_unlike_sites_e": {"Ti1": 0.45, "Ti2": 0.71}, "mean_basin_volumes_Å3": {"Ti": 14.3, "In": 23.9, "Ga": 23.2}}, "ground_state": {"method": "r²SCAN", "program": "our DFT code", "energy_above_hull_meV_per_atom": 35, "magnetic_order": "antiferromagnetic", "kind_of_order_is_decided_in_this_method": false}, "notes_on_the_results": {"notes": ["The remaining notes are on the crystal's structure and ground state.", "The magnetic order is undecided, since the lowest states are too close to rank with confidence."]}, "run_times": {"this_property": ["Our DFT code, r²SCAN single point with Bader charges, 2 runs (16 atoms, 288 k-points, spin-polarised): 65 s to 1.7 min each on 16 vCPUs (AMD EPYC)."]}}